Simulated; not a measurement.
{"fragment": "SiI3", "formula": "SiI3", "face": "CsCl-type RuSi(110)", "about": "Part of a network of reactions for the thermal atomic layer deposition of RuSi on itself. The slab was cut from the crystal at rev-vdW-DF2's lattice (a = 2.931 Å), and is 6.3 Å thick, with its lowest 50% of atoms held and Ru and Si outermost. In rev-vdW-DF2 it had the lowest surface energy of 8 endings of 5 low-index faces that aren't polar, each in its smallest cell, at chemical potentials midway between those of the film's equilibria with its two neighbouring solids. In rev-vdW-DF2's tests of this slab with Cl, CO and an adatom, a finer k-mesh than the energies' moved an energy of adsorption by up to 0.03 eV (1.5%), a wider cell (where the site was the same) by 0.02 eV (1.1%), and more held layers by 0.04 eV (2.2%), where the percentages are of those energies' mean size. The film is taken to be this form of the crystal, though it may grow in another, or be amorphous.", "method": "Plane-wave PAW DFT. rev-vdW-DF2 made the structures and vibrations, from starts that learned potentials proposed, and r²SCAN+rVV10, optB88-vdW and RPBE are single points on those structures. optB88-vdW is close kin to rev-vdW-DF2, so their agreement shows little, and RPBE has no dispersion, so it binds large fragments too weakly. A star marks what is adsorbed. Each fragment is alone in its cell on a clean face, where a film that grows is crowded and rough. Energies are electronic, with no zero-point energy unless they say so. The slab is Ru32Si32, with its lowest 32 atoms held, in a cell of 0.97 nm² by 22.5 Å, with a dipole correction. Its k-mesh is 2×2 shifted for structures and 3×3 for energies, which are extrapolated from a Gaussian smearing of 0.2 eV. Each energy had a search for lower electronic states. rev-vdW-DF2's also tested for a magnet, and the other methods have spin only where it found one. Free molecules and solids were relaxed in rev-vdW-DF2 too, in cells and meshes of their own, and each method has one cutoff for them and the slab. Atoms count as bonded within 1.22 times the sum of their covalent radii plus 0.1 Å, and hollows of different stacking aren't told apart. Wavenumbers are with the slab held still, so by the reduced mass the stretch of a bond to one of its atoms is too low, by up to about half where that atom is much the lighter.", "search": "The learned potential PET-MAD relaxed 112 starts, which were made by docking it at random sites. It then tried 64 changes to the lowest. Another learned potential relaxed 144 more starts. DFT relaxed 3 of the proposed structures.", "known_errors": ["Against 9 binding energies of H, O and small molecules on Ru, Rh and Ir, derived from measurements, the mean absolute error was 0.33 eV (29% of the mean size) in rev-vdW-DF2, 0.49 (43%) in r²SCAN+rVV10, 0.33 (29%) in optB88-vdW and 0.29 (25%) in RPBE. In rev-vdW-DF2, all of them were too strong. RPBE's error is mostly that of NH₃ and two alkanes, which it binds too weakly or not at all. In rev-vdW-DF2, 7 differences between them of over 0.2 eV (0.61 on average) were 25% off, and 100% had the right sign. So rev-vdW-DF2 missed our pass mark (0.2 eV and 25%, with differences under 50% off and 85% right in sign). Trends between faces are barely tested. No measured case had a halogen, a precursor or a large ligand, or was on Mo or a compound.", "A random 75 early fragments were searched again, about three times as hard and from another seed. In rev-vdW-DF2 that found a state over 0.1 eV lower (3% of a mean formation energy) in 6 of them, by at most 0.8 eV. The larger ones among them had had about 50 to 65 starts on PET-MAD, where later ones have 112."], "first_starts_that_became_something_else_on_PET-MAD": {"SiI* + 2 I*": 9, "SiI2* + I*": 8, "3 I* + Si*": 1}, "formation_energy_eV": {"reaction": "3 HI(g) + SiH4(g) → SiI3* + 3.5 H2(g)", "rev-vdW-DF2": -4.44, "r²SCAN+rVV10": -4.59, "optB88-vdW": -4.44, "RPBE": -2.86, "range": "1.73 eV, 42% of their mean size (0.15 eV without RPBE)", "signs": "agree"}, "in_rev-vdW-DF2": {"bonded": "I to 1 Ru (×2); Si to 1 Ru", "bonds_to_the_slab_Å": {"I1–Ru(s)": [2.8], "Si2–Ru(s)": [2.32], "I4–Ru(s)": [2.82]}, "own_bonds_Å": {"I1–Si2": 2.76, "Si2–I3": 2.48, "Si2–I4": 2.64}, "bader_charge_e": 0.0, "bader_charges_e": {"I1": -0.25, "Si2": 0.97, "I3": -0.43, "I4": -0.28}, "work_function_eV": {"clean": 5.14, "with_it": 4.91}, "d_band_centre_of_the_bonded_atoms_when_clean_eV": -1.33, "largest_move_of_a_slab_atom_Å": 0.17, "wavenumbers_cm-1": "26 30 35 48 74 75 91 102 103 211 268 399", "poses_and_their_eV_above_it_on_the_structures_mesh": [["I to 1 Ru (×2); Si to 1 Ru", 0.0], ["I to 1 Ru (×3); Si to 1 Ru", 0.11], ["Si to 1 Ru; I to 1 Ru", 0.29]], "structure_Å": "I1 0.00 0.00 2.65; Si2 2.15 -1.67 2.20; I3 3.55 -1.11 4.17; I4 1.06 -4.00 2.77; Ru(s) -0.58 0.52 -0.04; Ru(s) 2.75 -1.84 -0.04; Ru(s) 1.10 -4.27 -0.03"}, "run_times": ["a search for a fragment's poses with the learned potential PET-MAD (68 atoms): 234 s on 16 vCPUs (AMD EPYC).", "relaxations with a learned potential, and not DFT (68 atoms): 8 s on one shared H100.", "rev-vdW-DF2 relaxation of a slab, 4 runs (64 to 68 atoms): 22 to 61 s each on 16 vCPUs (AMD EPYC).", "rev-vdW-DF2 single point on a slab, with a search for lower electronic states, 3 runs (64 to 68 atoms): 13 to 138 s each on 16 vCPUs (AMD EPYC).", "r²SCAN+rVV10 single point on a slab, with a search for lower electronic states, 2 runs (64 to 68 atoms): 57 to 76 s each on 16 vCPUs (AMD EPYC).", "optB88-vdW single point on a slab, with a search for lower electronic states, 2 runs (64 to 68 atoms): 25 to 26 s each on 16 vCPUs (AMD EPYC).", "RPBE single point on a slab, with a search for lower electronic states, 2 runs (64 to 68 atoms): 15 to 25 s each on 16 vCPUs (AMD EPYC).", "rev-vdW-DF2 force constants of an adsorbate by finite differences in the DFT code (68 atoms): 221 s on 16 vCPUs (AMD EPYC)."]}